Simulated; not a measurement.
{"formula": "CaAuZnSi2", "space_group": "I-4m2", "property": "surface energy and work function", "of": {"face": "(1 0 1)", "terminations": ["half a plane of Ca, with Au at 0.97 Å beneath it as cut", "half a plane of Ca, with Zn at 0.97 Å beneath it as cut"]}, "method": {"name": "r²SCAN on a slab", "program": "dft", "known_error": "In our r²SCAN tests, work functions were 0.2 eV too low on average and up to 0.7 (37 faces of 16 crystals), and five elements' mean surface energies within 21% of measurement; compounds' are untested."}, "notes": ["The surface stress is rough: in our test on one face of a metal, it went from 0.8 to 1.9 N/m with the mesh and the thickness.", "The cut leaves half of one plane on each side, and a face that ends in a whole plane can have very different values.", "The cut breaks 17.1 Ca–Si (3.18 Å), 8.6 Au–Zn (2.96 Å), 8.6 Ca–Au (3.33 Å), 8.6 Ca–Zn (3.33 Å), 4.3 Au–Si (2.53 Å) and 4.3 Zn–Si (2.53 Å) bonds per nm², for the two new faces together.", "The slab's two sides differ, so its energy and stress are their means, and any pair of numbers is in the order of the terminations.", "The slab is bare and stoichiometric. A learned potential (PET-OMat) chose its cut and starting positions, from which r²SCAN relaxed it, with its middle held. A reconstruction may have been missed, and no other thickness was tried.", "The values leave out spin–orbit coupling."], "values": {"mean_surface_energy_J_per_m2": 1.02, "work_function_eV": [3.15, 3.0], "mean_tensile_surface_stress_averaged_over_directions_N_per_m": 0.7, "outer_atoms_move_out_from_slab_middle_A": [{"Ca": -0.25}, {"Ca": -0.23}]}, "structure": {"cell": {"a": 4.19, "c": 10.347}, "sites": [["Ca", "2a", 0, 0, 0], ["Au", "2c", 0, 0.5, 0.25], ["Zn", "2d", 0, 0.5, 0.75], ["Si", "4e", 0, 0, 0.3879]], "relaxed_in": "r²SCAN", "starting_structure": "a calculated one from the Open Quantum Materials Database", "slab": {"atoms": 40, "thickness_A": 15.5, "surface_cell": {"a": 4.19, "b": 11.16, "gamma": 90.0}}}, "ground_state": {"method": "r²SCAN", "program": "dft", "energy_above_hull_meV_per_atom": 10, "magnetic_order": "none"}, "notes_on_the_results": {"notes": ["Another cut of this face gives 1.02 J/m², as the mean of its two sides."]}, "run_times": {"this_property": ["The learned potential PET-OMat, first guess at the structure, which DFT may not use (5 atoms): 13 s on 4 vCPUs (Intel Xeon).", "The learned potential PET-OMat, screening and relaxations of candidate slabs, 3 runs (at most 112 atoms): from 35 s (1 face) to 3.1 min (12 faces) on 16 vCPUs, summing to 4.3 min.", "r²SCAN relaxation in a fixed cell, 4 runs (cell with vacuum): from 31 s to 83 s (both of those: 30 atoms, 49 k-points, 5 steps) on 16 vCPUs, summing to 4.2 min.", "r²SCAN single point, 6 runs: from 21 s (10 atoms, 1,105 k-points) to 77 s (30 atoms, 100 k-points, cell with vacuum) on 16 vCPUs, summing to 5.7 min.", "r²SCAN single point, 2 runs (5 atoms): 72 s (2,873 k-points) and 2.1 min (2,600 k-points) on 4 vCPUs (Intel Xeon).", "Together these used 4.0 vCPU-hours.", "These runs were for 4 cuts of its faces together."]}}